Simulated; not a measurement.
{"title": "Co-reactant's ligand exchange, on α-cristobalite SiO₂(101) with 4.9 single silanols per nm²: first SiH₂(NEt₂)₂ binds at O–H and loses NEt₂ as HNEt₂; and in this step NH₃ replaces the grafted group's H with NH₂, releasing H₂", "sort": "co-reactant's ligand exchange", "process": "Steps of this sort occur in a co-reactant's half-cycle of atomic layer deposition. These molecules and this surface are one of many combinations that were calculated for comparison, and need not be a working process.", "equation": "O–SiH₂(NEt₂)* + NH₃ → O–SiH(NH₂)(NEt₂)* + H₂", "notation": "A star marks what is bound to the surface. The atoms before a grafted atom count the surface's hydrogens that its ligands have taken, and it may be bonded to more. NEt₂ is diethylamido.", "surface": "α-cristobalite SiO₂(101) with 4.9 single silanols per nm², carrying the product of O–H* + SiH₂(NEt₂)₂ → O–SiH₂(NEt₂)* + HNEt₂. Its Si atom is bonded to one O of the face's own", "molecules": ["SiH₂(NEt₂)₂, bis(diethylamino)silane (BDEAS)", "NH₃, ammonia", "H₂, hydrogen"], "series": [{"series": "on α-cristobalite SiO₂(101) with 4.9 single silanols per nm²: first SiH₂(NEt₂)₂ binds at O–H and loses NEt₂ as HNEt₂; and in this step NH₃ replaces the grafted group's L with NH₂, releasing HL", "what_changes": "which ligand L reacts", "here": "H"}, {"series": "on α-cristobalite SiO₂(101) with 4.9 single silanols per nm²: first SiH₂(NEt₂)₂ binds at O–H and loses NEt₂ as HNEt₂; and in this step HY replaces the grafted group's H with Y, releasing H₂", "what_changes": "the molecule HY", "here": "NH₃"}], "method": {"slab": "The slab was cut from the bulk crystal, with two sheets of tetrahedra. Its lowest layers are held at the bulk's places, and their cut bonds are capped with H. Its top was annealed with the learned potential PET-MAD-S 1.6, and r²SCAN+rVV10 then chose among several forms. The cell has r²SCAN+rVV10's own lattice constants. For this record DFT relaxed all but the 40 held atoms of the slab's 129 (Si₃₃C₄H₂₇NO₆₄), in a periodic cell of 12.86 by 12.86 Å at 99° (1.63 nm²) that is 27.5 Å high. Any DFT that went into making the slab beforehand, as for its lattice constants, was done in our DFT code, another plane-wave PAW code.", "dft": "Plane-wave PAW DFT in VASP 6.6.1, with a cutoff of 500 eV, the Γ point alone, Gaussian smearing of 0.01 eV and a dipole correction. Each gas is one molecule in a box, at the same cutoff. The PAW datasets are VASP's C_GW_new, H_GW, N_GW_new, O_GW_new and Si, whose projectors are applied in real space on slabs. Structures were converged on r²SCAN+rVV10's own forces, to 0.03 eV/Å unless a doubt says otherwise, by our optimiser, in which a learned potential only chooses the next point. Each energy is then a single point from a fresh start, with its total moment held at a whole number. Where a closed shell on a slab had orbitals that polarise easily, or a narrow gap, a start with opposed moments was tried too, and a triplet if that won, if the gap was narrow or, in r²SCAN+rVV10, if one atom had filled and empty levels close together. A molecule with a small gap was tried at other total moments. Other methods began from r²SCAN+rVV10's moments, and on a slab kept an open shell's total. The lowest state is given, and that search can miss a lower one. The values in HSE06-D3(BJ), rev-vdW-DF2 and RPBE are such single points on r²SCAN+rVV10's structures, and not those methods' own minima or saddles. RPBE has no dispersion term, so can put a state that dispersion binds, as it does a large adsorbed molecule, far too high. Short launches in RPBE start each run, seed its spins, and print the charges of r²SCAN+rVV10's orbitals, which they then hold still. Their energies and forces, of which VASP can warn, aren't used.", "search": "Paths were searched with the potential PET-MAD (PET-MAD-S 1.6, learned from r²SCAN without spin), with D3(BJ) added. From 5 choices of reacting atoms it relaxed 249 poses with the bonds half made, tried to climb from 33 of them to saddles, and drove the bonds from 20 other starts, and found 45 paths, repeats included. The choices were of these sorts: at the grafted Si, with the molecule's hydrogen going straight to the H; at the grafted Si, with the molecule's proton passed on by an OH bonded to one Si. A second learned potential made 171 further searches for saddles and relaxed 200 poses of the adsorbed gas. The path that is given began as the second potential's proposal. 9 of the lowest paths were then tried in DFT. The record gives one that runs downhill from the gas if there is one, and otherwise the lowest, preferring those without side reactions. Each saddle has a negative curvature in DFT, and was followed down on both sides. A lower path, or another reaction altogether, may exist. Any barrier between the gas and the path's start wasn't searched for in DFT.", "clusters": "A value “on a cluster” is the slab's in HSE06-D3(BJ), plus the named method's less HSE06-D3(BJ)'s on H12N2O2Si2, which is cut from each structure around the reacting atoms, with H on its 6 cut bonds. A gas is its own cluster. Those runs are PySCF's, all-electron and scalar-relativistic (X2C), with density fitting and no counterpoise correction. The functionals are in x2c-TZVPPall with added diffuse functions, and the VV10 and rVV10 terms are evaluated on densities that were converged without them. CCSD(T) is on restricted Hartree–Fock orbitals in x2c-TZVPPall, with a frozen core, and without the empty natural orbitals that MP2 and HSE06 hardly fill. MP2 adds those orbitals and the step to x2c-QZVPPall with diffuse functions, without extrapolating. Whatever the cluster leaves out, such as most of a molecule's binding by dispersion, stays the hybrid's. As a test of the cut, the change from r²SCAN+rVV10 to HSE06-D3(BJ) in the barrier differs by 0.05 eV between cluster and slab, or 4% of that value. In six other cases, ωB97M-V's values on a cluster lay a mean 0.07 eV (6%) from its values on the whole slab in our DFT code, mostly binding more, and 0.19 eV (25%) for one adsorption.", "zero_point_terms": "They are harmonic, from the vibrations of 12 atoms at and around the reacting bonds, with all the others held. Each is for r²SCAN+rVV10's own states, and needn't suit a method whose value is between others. DFT's are from central differences of 0.03 Å, which soften the turning of an X–H, so that a free H₂'s or HF's reads up to about 200i cm⁻¹. "}, "known_errors": ["This sort of step missed our check against measurements. Against 4 measured apparent activation energies, of silanes with silica's OH and of water with Al–CH₃, with zero-point terms added, r²SCAN+rVV10 was off by 0.27 eV on average (31% of their mean size), and too low in 2. On the same structures the error was 0.26 eV (30%) in HSE06-D3(BJ), 0.28 eV (33%) in rev-vdW-DF2, 0.48 eV (56%) in RPBE. Of 5 differences over 0.3 eV between those cases, r²SCAN+rVV10 had the right sign in 3, and was off by 0.45 eV (55%) on average. One reference was measured in supercritical CO₂, and one is our slope through two measured rates. No barrier of a metal precursor, or on a nitride, was checked. As a rough test of energies, one molecule's ligand exchanges in r²SCAN+rVV10 released this share of a whole cycle's measured heat, which includes the film's condensation: 72% for Al₂O₃. These checks, and any counts of repeated searches, are from calculations in our DFT code, another code. On our DFT code's structures for 81 cases, VASP's barriers and energies differed from that code's by a mean 0.016 eV in r²SCAN+rVV10 (1.4% of their mean size), by 0.009 eV or less in HSE06-D3(BJ) and RPBE (under 1%), and by 0.031 eV in rev-vdW-DF2 (3%). In the 38 quickest of 64 cases that were repeated whole, r²SCAN+rVV10's values differed by a median 0.013 eV (1%). But three of those searches ended with another path or site, and had values up to fourfold, or 1.5 eV, apart.", "In 97 random steps of this kind, searched with one potential, a second search with twice the tries found a path more than 0.1 eV lower, or one with no barrier, in 16, where barriers averaged 0.9 eV. Three slower ones hadn't ended, and neither search can find a mechanism that wasn't among its routes.", "In our DFT code, a finer k-mesh moved barriers and reaction energies by under 0.01 eV on average (under 1%), and by 0.17 eV at most.", "Energies are electronic ones, extrapolated to no smearing, with no zero-point, thermal or entropy terms and no spin–orbit coupling. They hold for this slab and coverage, and the slab's size wasn't varied for this case."], "doubts": ["Some of these results are doubtful; see the notes after them."], "reacting_bonds": {"site_and_mechanism": "at the grafted Si, with the molecule's proton passed on by an OH bonded to one Si", "bonds_to_form": ["Si112–N130", "H131–O98", "H102–H114"], "bonds_to_break": ["N130–H131", "O98–H102", "Si112–H114"]}, "outcome": "One saddle was found on the path.", "values": [{"quantity": "barrier", "definition": "The energy of the saddle less that of the adsorbed complex. The path itself starts 0.97 eV above the latter, and no barrier between those two was calculated.", "eV": {"r²SCAN+rVV10": 1.36, "CCSD(T) on a cluster": 1.64, "HSE06-D3(BJ)": 1.42, "rev-vdW-DF2": 1.35, "RPBE": 1.53, "ωB97M-V on a cluster": 1.55}, "agreement": "The slab's 3 methods with dispersion span 0.07 eV, or 5% of r²SCAN+rVV10's value.", "zero_point_term_to_add_eV": {"r²SCAN+rVV10": -0.09}}, {"quantity": "saddle's energy from the gas", "definition": "The energy of the saddle less that of the reactants apart. It's negative where the saddle lies below the gas's level.", "eV": {"r²SCAN+rVV10": 0.66, "CCSD(T) on a cluster": 0.95, "HSE06-D3(BJ)": 0.72, "rev-vdW-DF2": 0.69, "RPBE": 1.18, "ωB97M-V on a cluster": 0.85}, "agreement": "The slab's 3 methods with dispersion agree on the sign, and span 0.06 eV, or 9% of r²SCAN+rVV10's value. RPBE, without dispersion, has the same sign as r²SCAN+rVV10.", "zero_point_term_to_add_eV": {"r²SCAN+rVV10": 0.02}}, {"quantity": "reverse barrier", "definition": "The energy of the saddle less that of the path's end.", "eV": {"r²SCAN+rVV10": 1.41, "CCSD(T) on a cluster": 1.71, "HSE06-D3(BJ)": 1.43, "rev-vdW-DF2": 1.4, "RPBE": 1.64, "ωB97M-V on a cluster": 1.62}, "agreement": "The slab's 3 methods with dispersion span 0.03 eV, or 2% of r²SCAN+rVV10's value.", "zero_point_term_to_add_eV": {"r²SCAN+rVV10": 0.11}}, {"quantity": "adsorption energy", "definition": "The energy of the adsorbed complex less that of the reactants apart. It's negative where the gas binds, before it reacts. Only places near the reacting sites were searched.", "eV": {"r²SCAN+rVV10": -0.7, "CCSD(T) on a cluster": -0.69, "HSE06-D3(BJ)": -0.69, "rev-vdW-DF2": -0.66, "RPBE": -0.35, "ωB97M-V on a cluster": -0.69}, "agreement": "The slab's 3 methods with dispersion agree on the sign, and span 0.04 eV, or 6% of r²SCAN+rVV10's value. RPBE, without dispersion, has the same sign as r²SCAN+rVV10.", "zero_point_term_to_add_eV": {"r²SCAN+rVV10": 0.1}}, {"quantity": "reaction energy", "definition": "The energy of the products apart less that of the reactants apart. It's negative where the step releases energy. The surface after was relaxed from this path's end, and may not be in its lowest form.", "eV": {"r²SCAN+rVV10": -0.68, "CCSD(T) on a cluster": -0.68, "HSE06-D3(BJ)": -0.62, "rev-vdW-DF2": -0.63, "RPBE": -0.47, "ωB97M-V on a cluster": -0.69}, "agreement": "The slab's 3 methods with dispersion agree on the sign, and span 0.06 eV, or 9% of r²SCAN+rVV10's value. RPBE, without dispersion, has the same sign as r²SCAN+rVV10.", "zero_point_term_to_add_eV": {"r²SCAN+rVV10": -0.14}}, {"quantity": "reaction energy before anything leaves", "definition": "The energy of the path's end less that of the reactants apart.", "eV": {"r²SCAN+rVV10": -0.75, "CCSD(T) on a cluster": -0.76, "HSE06-D3(BJ)": -0.71, "rev-vdW-DF2": -0.7, "RPBE": -0.46, "ωB97M-V on a cluster": -0.77}, "agreement": "The slab's 3 methods with dispersion agree on the sign, and span 0.05 eV, or 7% of r²SCAN+rVV10's value. RPBE, without dispersion, has the same sign as r²SCAN+rVV10.", "zero_point_term_to_add_eV": {"r²SCAN+rVV10": -0.09}}, {"quantity": "desorption energy of what leaves", "definition": "The energy of the products apart less that of the path's end. It includes the surface's relaxation afterwards, and no barrier to it was searched for.", "eV": {"r²SCAN+rVV10": 0.07, "CCSD(T) on a cluster": 0.08, "HSE06-D3(BJ)": 0.09, "rev-vdW-DF2": 0.08, "RPBE": -0.01, "ωB97M-V on a cluster": 0.08}, "agreement": "The slab's 3 methods with dispersion agree on the sign, and span 0.02 eV.", "zero_point_term_to_add_eV": {"r²SCAN+rVV10": -0.04}}], "rate_constants": {"about": "log₁₀ of rates in s⁻¹ over one saddle at one site, by harmonic transition-state theory. Each takes its method's energies, and r²SCAN+rVV10's quantum vibrations of the atoms that the zero-point terms cover, with those under 50 cm⁻¹ raised to that. The spread is that of the methods with dispersion. It isn't the whole error, since tunnelling, other paths, anharmonic motion and the other atoms' entropy are left out. None is given where a barrier is too low for the theory, or from a molecule that the method binds by under 3kT. They haven't been checked against measurements, and aren't rates of growth or etching.", "tables": [{"of": "From the gas over the saddle. It's for a free site and an ideal gas at 1 Torr, and holds while adsorbed molecules mostly desorb again. None is given where they would mostly fill the site.", "rates": [{"celsius": 100, "log10_per_second": {"r²SCAN+rVV10": -7.3, "CCSD(T) on a cluster": -11.2, "HSE06-D3(BJ)": -8.2, "rev-vdW-DF2": -7.8, "RPBE": -14.3, "ωB97M-V on a cluster": -9.9}, "spread_in_decades": 3.9}, {"celsius": 200, "log10_per_second": {"r²SCAN+rVV10": -5.5, "CCSD(T) on a cluster": -8.6, "HSE06-D3(BJ)": -6.1, "rev-vdW-DF2": -5.8, "RPBE": -11.0, "ωB97M-V on a cluster": -7.5}, "spread_in_decades": 3.1}, {"celsius": 300, "log10_per_second": {"r²SCAN+rVV10": -4.2, "CCSD(T) on a cluster": -6.8, "HSE06-D3(BJ)": -4.8, "rev-vdW-DF2": -4.5, "RPBE": -8.8, "ωB97M-V on a cluster": -5.9}, "spread_in_decades": 2.6}, {"celsius": 400, "log10_per_second": {"r²SCAN+rVV10": -3.4, "CCSD(T) on a cluster": -5.5, "HSE06-D3(BJ)": -3.8, "rev-vdW-DF2": -3.6, "RPBE": -7.2, "ωB97M-V on a cluster": -4.8}, "spread_in_decades": 2.1}]}, {"of": "From the adsorbed complex over the saddle. The molecule can desorb instead, so this doesn't rank gases by how readily they react.", "rates": [{"celsius": 100, "log10_per_second": {"r²SCAN+rVV10": -5.3, "CCSD(T) on a cluster": -9.2, "HSE06-D3(BJ)": -6.1, "rev-vdW-DF2": -5.2, "RPBE": -7.6, "ωB97M-V on a cluster": -7.8}, "spread_in_decades": 4.0}, {"celsius": 200, "log10_per_second": {"r²SCAN+rVV10": -1.7, "CCSD(T) on a cluster": -4.8, "HSE06-D3(BJ)": -2.4, "rev-vdW-DF2": -1.7, "RPBE": -3.5, "ωB97M-V on a cluster": -3.7}, "spread_in_decades": 3.1}, {"celsius": 300, "log10_per_second": {"r²SCAN+rVV10": 0.6, "CCSD(T) on a cluster": -1.9, "HSE06-D3(BJ)": 0.1, "rev-vdW-DF2": 0.6, "RPBE": -0.9, "ωB97M-V on a cluster": -1.1}, "spread_in_decades": 2.5}, {"celsius": 400, "log10_per_second": {"r²SCAN+rVV10": 2.2, "CCSD(T) on a cluster": 0.1, "HSE06-D3(BJ)": 1.8, "rev-vdW-DF2": 2.2, "RPBE": 0.9, "ωB97M-V on a cluster": 0.8}, "spread_in_decades": 2.1}]}]}, "notes": ["A separate search over sites and conformers found no product of this equation alone that lies more than 0.05 eV below this path's.", "HSE06-D3(BJ)'s exact exchange is on VASP's coarser grid (PRECFOCK = Fast). "], "states": {"about": "All of these are r²SCAN+rVV10's, unless a key names another method. An atom's number is its place in the cell, and a bonded neighbour is any atom within about 1.3 times the sum of the covalent radii, which at a saddle can be a mere contact. Energies count from the surface before the step, with any arriving gas far away. An imaginary wavenumber is from DFT's curvature along a direction that the optimiser's model gave, so its size is roughly a lower limit. Stiff vibrations are the harmonic ones above 1300 cm⁻¹, of the atoms around the reacting bonds alone. A slab's gap and edges are those of the whole thin slab at its k-points, surface states and underside included, so they aren't the material's own. Where a molecule has no bound empty level, its LUMO is a state of its box. The dipole is the whole cell's, and is positive where its positive end is on top. Bader's charges are from VASP's smooth valence density, in basins that critic2 found, and in tests lay up to 0.23 e from those of our DFT code (about 6% of Si's, and 10% of H's). ", "in_order": [{"state": "the surface before the step", "is": "a minimum", "lengths_Å": {"H102–H114": 3.21, "O98–H102": 1.02, "Si112–H114": 1.48}, "stiff_vibrations_per_cm": [2221, 2230, 2657], "bonded_neighbours_Å": {"O98": "H102 1.02, Si74 1.62", "H102": "O98 1.02", "Si112": "H114 1.48, H113 1.48, O105 1.63, N117 1.75", "H114": "Si112 1.48"}, "bader_charges_e": {"O98": -1.51, "H102": 0.65, "Si112": 2.89, "H114": -0.65}, "gap_eV": {"r²SCAN+rVV10": 5.19, "HSE06-D3(BJ)": 6.03}, "band_edges_from_the_vacuum_eV": {"r²SCAN+rVV10": {"highest_filled": -6.24, "lowest_empty": -1.05}, "HSE06-D3(BJ)": {"highest_filled": -6.91, "lowest_empty": -0.88}}, "dipole_e_Å": 0.4}, {"state": "the arriving gas", "is": "a molecule of NH₃", "lengths_Å": {"N130–H131": 1.01}, "stiff_vibrations_per_cm": [1663, 1665, 3449, 3570, 3574], "bonded_neighbours_Å": {"N130": "H132 1.01, H131 1.01, H133 1.01", "H131": "N130 1.01"}, "bader_charges_e": {"N130": -1.23, "H131": 0.41}, "homo_lumo_gap_eV": {"r²SCAN+rVV10": 6.21, "HSE06-D3(BJ)": 6.75}}, {"state": "the adsorbed complex", "is": "a minimum off the path, the lowest that was found with the gas whole, which may lie at another site", "energy_eV": -0.7, "lengths_Å": {"N130–H131": 1.02, "N130–H103": 1.68, "N130–O99": 2.69}, "stiff_vibrations_per_cm": [1651, 1668, 2215, 2222, 2755, 3416, 3516, 3564], "bonded_neighbours_Å": {"O99": "H103 1.02, Si75 1.62", "H103": "O99 1.02", "N130": "H133 1.01, H132 1.02, H131 1.02", "H131": "N130 1.02"}, "bader_charges_e": {"O99": -1.52, "H103": 0.67, "N130": -1.31, "H131": 0.46, "sum over the atoms from the gas": 0.07}, "gap_eV": {"r²SCAN+rVV10": 5.26, "HSE06-D3(BJ)": 5.97}, "dipole_e_Å": 0.62}, {"state": "the path's start", "is": "a minimum", "energy_eV": 0.27, "lengths_Å": {"Si112–N130": 1.97, "H131–O98": 1.96, "H102–H114": 2.7, "N130–H131": 1.03, "O98–H102": 0.97, "Si112–H114": 1.53}}, {"state": "the saddle", "is": "a saddle", "energy_eV": 0.66, "lengths_Å": {"Si112–N130": 1.88, "H131–O98": 1.72, "H102–H114": 1.02, "N130–H131": 1.05, "O98–H102": 1.19, "Si112–H114": 1.96}, "angles_deg": {"H131–N130–Si112": 111, "H114–Si112–N130": 86, "N130–H131–O98": 157, "H102–O98–H131": 76, "O98–H102–H114": 170, "Si112–H114–H102": 118}, "imaginary_wavenumber_per_cm": 636, "bonded_neighbours_Å": {"O98": "H102 1.19, Si74 1.60", "H102": "O98 1.19", "Si112": "H113 1.48, O105 1.63, N117 1.72, N130 1.88", "H114": "none", "N130": "H133 1.02, H132 1.03, H131 1.05, Si112 1.88", "H131": "N130 1.05"}, "bader_charges_e": {"O98": -1.48, "H102": 0.46, "Si112": 2.94, "H114": -0.5, "N130": -1.5, "H131": 0.55}, "gap_eV": {"r²SCAN+rVV10": 4.24, "HSE06-D3(BJ)": 5.0}, "dipole_e_Å": 0.42}, {"state": "the path's end", "is": "a minimum", "energy_eV": -0.75, "lengths_Å": {"Si112–N130": 1.75, "H131–O98": 1.01, "H102–H114": 0.75, "N130–H131": 1.72, "O98–H102": 2.62, "Si112–H114": 5.78}, "stiff_vibrations_per_cm": [1574, 2230, 2874, 3427, 3544, 4335], "bonded_neighbours_Å": {"O98": "H131 1.01, Si74 1.62", "H102": "H114 0.75", "Si112": "H113 1.48, O105 1.62, N117 1.70, N130 1.75", "H114": "H102 0.75", "N130": "H133 1.01, H132 1.02, Si112 1.75", "H131": "O98 1.01"}, "bader_charges_e": {"O98": -1.51, "H102": 0.0, "Si112": 3.01, "H114": 0.0, "N130": -1.64, "H131": 0.66}, "gap_eV": {"r²SCAN+rVV10": 4.26, "HSE06-D3(BJ)": 5.12}, "dipole_e_Å": 0.37}, {"state": "the surface after the step", "is": "a minimum", "lengths_Å": {"Si112–N130": 1.75, "H131–O98": 1.01, "N130–H131": 1.73}, "stiff_vibrations_per_cm": [1575, 2230, 2894, 3427, 3544], "bonded_neighbours_Å": {"O98": "H131 1.01, Si74 1.62", "Si112": "H113 1.48, O105 1.62, N117 1.70, N130 1.75", "N130": "H133 1.01, H132 1.02, Si112 1.75", "H131": "O98 1.01"}, "bader_charges_e": {"O98": -1.52, "Si112": 3.01, "N130": -1.63, "H131": 0.66}, "gap_eV": {"r²SCAN+rVV10": 4.21, "HSE06-D3(BJ)": 5.06}, "band_edges_from_the_vacuum_eV": {"r²SCAN+rVV10": {"highest_filled": -5.28, "lowest_empty": -1.07}, "HSE06-D3(BJ)": {"highest_filled": -5.95, "lowest_empty": -0.89}}, "dipole_e_Å": 0.37}, {"state": "the leaving gas", "is": "a molecule of H₂", "lengths_Å": {"H102–H114": 0.74}, "stiff_vibrations_per_cm": [4378], "bonded_neighbours_Å": {"H102": "H114 0.74", "H114": "H102 0.74"}, "bader_charges_e": {"H102": 0.02, "H114": -0.02}, "homo_lumo_gap_eV": {"r²SCAN+rVV10": 10.86, "HSE06-D3(BJ)": 11.46}}]}, "structures": {"about": "Positions in Å of the reacting groups and the atoms that hold them, with the vacuum along +z. The slab is periodic in its plane, so two bonded atoms may be printed a cell apart. The minima and saddles are r²SCAN+rVV10's.", "the path's start": "Si74 1.16 10.60 12.34; O98 1.23 11.20 13.86; H102 1.14 12.15 14.00; O105 4.89 11.62 14.26; Si112 4.16 11.84 15.84; H113 3.32 11.75 17.11; H114 3.34 13.02 15.30; N117 5.66 11.96 16.70; N130 3.41 10.05 15.47; H131 2.54 10.23 14.95; H132 4.00 9.46 14.88; H133 3.17 9.56 16.33", "the saddle": "Si74 1.19 10.59 12.42; O98 1.23 11.10 13.93; H102 2.00 11.90 14.36; O105 4.91 11.75 14.26; Si112 4.19 11.53 15.71; H113 3.51 12.29 16.78; H114 2.71 12.47 14.83; N117 5.56 11.01 16.63; N130 3.21 9.96 15.40; H131 2.34 10.16 14.85; H132 3.79 9.30 14.86; H133 2.96 9.50 16.27", "the path's end": "Si74 1.20 10.63 12.39; O98 1.36 11.32 13.84; H102 -0.79 11.90 15.21; O105 4.93 11.65 14.23; Si112 4.36 11.40 15.73; H113 3.58 12.53 16.29; H114 -1.37 12.17 15.60; N117 5.71 11.12 16.72; N130 3.18 10.14 15.49; H131 1.99 10.86 14.48; H132 3.54 9.32 15.00; H133 2.69 9.82 16.33"}, "notes_on_the_results": {"doubts": ["The path's start lies 0.97 eV above the adsorbed complex. No path up to it was converged, so a higher saddle may lie there. Or a much easier way may start from that complex."]}, "run_times": ["search for the lowest product with the learned potential PET-MAD and D3(BJ), 2 runs (133 to 145 atoms): 613 to 1,107 s each on 16 vCPUs (AMD EPYC, Intel Xeon).", "first guesses at the step's saddles with the learned potential PET-MAD and D3(BJ), 2 runs (133 to 145 atoms): 713 to 761 s each on 16 vCPUs (AMD EPYC).", "relaxations with a learned potential, and not DFT, 3 runs (129 to 133 atoms): 24 to 60 s each on one shared H100.", "checks of the proposed structures with the learned potential PET-MAD and D3(BJ), 3 runs (133 to 145 atoms): 38 to 2,032 s each on 8 vCPUs (AMD EPYC).", "search for the step's paths with the learned potential PET-MAD and D3(BJ) (133 atoms): 8,149 s on 16 vCPUs (AMD EPYC).", "searches for saddles and their ends with a learned potential, and not DFT, 3 runs (133 atoms): 35 to 277 s each on one shared H100.", "single points of a molecule or a capped cluster in HSE06-D3(BJ), ωB97M-V, r²SCAN+rVV10, in a triple-zeta basis, in PySCF, 7 runs (2 to 18 atoms): 7 to 186 s each on 8 vCPUs (AMD EPYC, Intel Xeon).", "CCSD(T) of a molecule or a capped cluster in a triple-zeta basis, with MP2 in a quadruple-zeta one, in PySCF, 7 runs (2 to 18 atoms): 5 to 376 s each on 8 vCPUs (AMD EPYC, Intel Xeon)."]}